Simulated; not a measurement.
{"formula": "SrSn2Te3", "space_group": "Pmc2_1", "property": "Bader charges", "method": {"name": "r²SCAN+rVV10, with Bader's analysis of the density", "program": "our DFT code", "known_error": "In our tests on over 100 crystals, our DFT code's and VASP's mean charges of an element differed by 0.01 e in the median, and by about 0.3 e at most, in perchlorates, where our DFT code's match a calculation with all the electrons."}, "notes": ["Sites are numbered by element in the order of the structure's list, and are given only where an element's atoms differ by 0.05 e or more.", "A Bader charge is not an oxidation state: in a salt it's usually smaller, and in an alloy it also counts how the atoms share the space.", "Our own script averages the atoms' charges, and gives any maximum of the density on a bond between two like atoms of a non-metal or metalloid to those atoms.", "The values leave out spin–orbit coupling.", "The remaining notes are on the crystal's structure and ground state.", "Without spin–orbit coupling, a narrow gap in r²SCAN+rVV10 of a compound of Sb, Te, Hg or Tl can be too wide as well as too narrow."], "structure": {"cell": {"a": 4.321, "b": 11.786, "c": 7.905}, "sites": [["Sr", "2a", 0, 0.1264, 0], ["Sn", "2a", 0, 0.1799, 0.4544], ["Sn", "2b", 0.5, 0.4918, 0.4885], ["Te", "2a", 0, 0.3723, 0.6864], ["Te", "2b", 0.5, 0.0628, 0.6878], ["Te", "2b", 0.5, 0.2944, 0.2055]], "relaxed_in": "r²SCAN+rVV10", "starting_structure": "a calculated one from the Alexandria database"}, "values": {"mean_charges_e": {"Sr": 1.46, "Sn": 0.64, "Te": -0.91}, "charges_of_unlike_sites_e": {"Sn1": 0.58, "Sn2": 0.69, "Te1": -0.67, "Te2": -1.12, "Te3": -0.94}, "mean_basin_volumes_Å3": {"Sr": 20.4, "Sn": 26.9, "Te": 42.3}}, "ground_state": {"method": "r²SCAN+rVV10", "program": "our DFT code", "energy_above_hull_meV_per_atom": 83, "magnetic_order": "none"}, "notes_on_the_results": {"notes": ["The remaining notes are on the crystal's structure and ground state.", "Another structure of this formula, one from Alexandria in space group Immm, lies 42 meV per atom below the crystal."]}, "run_times": {"this_property": ["Our DFT code, r²SCAN+rVV10 single point with Bader charges (12 atoms, 120 k-points): 54 s on 4 vCPUs (AMD EPYC)."]}}